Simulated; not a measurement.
{"formula": "Ni5V2O8(OH)4", "space_group": "C2/m", "property": "refractive index and optical absorption", "method": {"name": "r²SCAN+U by independent particles, moved to HSE06's gap, without excitons, local fields, phonons or spin–orbit coupling", "program": "dft", "known_error": "We have no test on magnets, and in our tests on 54 other crystals with direct gaps over 1.2 eV, it missed the refractive index measured below the gap by 3% on average."}, "notes": ["In a magnet one shift for all transitions is crude, and those within an ion's own shell, which colour many such crystals, are missing.", "The onsets share the error of HSE06's gap. In our tests on 44 magnetic insulators of 3d metals, HSE06 missed the measured gap, mostly an edge of absorption, by 0.7 eV on average, and was usually too wide.", "Coordinates of k are in the reciprocal axes of the conventional cell.", "The remaining notes are on the crystal's structure and ground state.", "In our tests on oxides of divalent Mn or Ni, the gap in r²SCAN with a U was mostly too narrow, by up to 1.8 eV.", "r²SCAN+U can choose the wrong magnetic order, or give one to a crystal that really has none."], "caution": "The crystal's structure or ground state is in some doubt; see the notes after the results.", "values": {"refractive_index_at_long_wavelengths": 2.05, "electronic_permittivity": 4.22, "refractive_index_at_589_nm": 2.12, "refractive_index_at_589_nm_by_polarisation": {"along b": 2.11, "at 10° from a": 2.11, "nearly perpendicular to the ab plane": 2.13}, "birefringence_at_long_wavelengths": 0.025, "birefringence_at_589_nm": 0.028, "abbe_number": 22, "onset_of_direct_absorption_at_1_per_μm_eV": 3.92, "onset_above_band_gap_eV": 0.2, "onset_of_direct_absorption_at_10_per_μm_eV": 4.32, "direct_absorption_at_589_nm_per_μm": 0, "efficiency_of_an_ideal_solar_cell_0.5_μm_thick_by_direct_absorption_percent": 0.1}, "structure": {"cell": {"a": 9.446, "b": 9.017, "c": 5.155, "beta": 98.63}, "sites": [["Ni", "2a", 0, 0, 0], ["Ni", "4g", 0, 0.3434, 0], ["Ni", "4h", 0, 0.1764, 0.5], ["V", "4i", 0.3118, 0, 0.4437], ["O", "4i", 0.1233, 0, 0.3806], ["O", "4i", 0.376, 0, 0.1485], ["O", "8j", 0.1045, 0.1729, 0.8632], ["O", "8j", 0.1279, 0.3474, 0.3742], ["H", "8j", 0.2064, 0.169, 0.8592]], "relaxed_in": "r²SCAN+U (U = 2.4 eV on Ni and 1 eV on V)", "starting_structure": "a guess, made by putting other elements into another crystal's structure, and relaxing or resizing it with learned potentials"}, "ground_state": {"method": "r²SCAN+U", "program": "dft", "energy_above_hull_meV_per_atom": 0, "magnetic_order": "ferrimagnetic", "kind_of_order_is_decided_in_this_method": false}, "notes_on_the_results": {"notes": ["Every transition is moved up by 1.13 eV, which makes the least direct gap 3.92 eV, as in HSE06. The band gap in HSE06 is 3.73 eV, and without a phonon or the flip of a spin nothing is absorbed between the two.", "The transition across r²SCAN+U's least direct gap, at a point near k = (0.75, 0, 0.25), is weak: its Kane energy 2|p|²/m is 0.03 eV, as a mean over polarisations. The first transition at that point whose mean Kane energy is 1 eV or more lies 2.80 eV higher.", "The polarisations' onsets lie close together: their spread, from where one reaches 1 per μm to where all do, is 0.06 eV.", "Up to 11 eV, the mean ε₂, smoothed by 0.1 eV, has a peak of 4.5 at 8.2 eV.", "The remaining notes are on the crystal's structure and ground state.", "The magnetic order is undecided, since the lowest states are too close to rank with confidence."]}, "run_times": {"this_property": ["HSE06 single point with band energies (23 atoms, 32 k-points, bands at 3 k-points, spin-polarised): 83 s on 16 vCPUs (Intel Xeon).", "r²SCAN+U single point with independent-particle optics (23 atoms, 192 k-points, 96-point k-mesh for the optics, 189 bands, k·p interpolation between the k-points, spin-polarised): 2.3 min on 16 vCPUs (Intel Xeon).", "r²SCAN+U single point with independent-particle optics (23 atoms, 192 k-points, 1 k-point for the optics, 68 empty bands, spin-polarised): 4.5 min on 16 vCPUs (Intel Xeon).", "Together these used 2.2 vCPU-hours."]}}